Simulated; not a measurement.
{"material": "amorphous SiO₂/largely crystalline HfO₂ with an oxide layer of 50% Ga and 50% Ta", "family": "dipole layers between amorphous silica and largely crystalline hafnia", "design": {"dopant": "Ta", "codopant": "Ga", "share": 50}, "added_cations_1e14_per_cm2": {"Ga": 3.63, "Ta": 3.63}, "method": "Learned potentials made this structure. NEP89 quenched the two films, and PET-MAD relaxed them, and then, with every mass set to 25 u, melted the middle of the stack at 5000 K, held it at 3200 K for 4.5 ps, cooled it to 1400 K in 9 ps and then to 100 K, and relaxed it. r²SCAN at 500 eV (PAW, Γ point, dipole correction) then relaxed it for up to 12 steps, towards 0.12 eV/Å. Atoms tagged 0 stayed where the potentials put them, and those tagged 2 moved as one body. The undoped stacks' and crystalline oxides' values were calculated beforehand in the DFT code, with the same PAW files. A threshold shift is the vacuum step of a blank, which is the same stack with a layer of HfO₂, less this stack's.", "check_against_measurements": "This method missed its check: for six elements, differences between mean shifts were 0.32 V off, where 0.25 was allowed and predicting no change gives 0.44. That supports a large change's direction, and not its size. The other quantities are unchecked. No measured shift was compared for Ga.", "limits": "There is no silicon channel, gate metal or fixed charge, and the layer was put at the interface by hand. The potentials have no explicit long-range electrostatics. PET-MAD's energies favour large dipoles more than r²SCAN's do, so it probably exaggerates differences between layers. The slab's free faces can set its gap. The melt's height is fixed by an assumed volume for each oxide, which the added thickness mostly repeats.", "note": "This is one small glass. Its step scatters from glass to glass by 0.6 to 1.2 V, depending on the layer, so only the mean of many is a prediction. A state's shares are as the DFT code divides it among the atoms, and another division would give other shares.", "zero_of_the_shifts": "The blank only adds HfO₂ to HfO₂, which should shift nothing, yet its vacuum step lies 0.26 ± 0.05 V from that of the stack with no layer, for an unknown cause. So the zero of these shifts is unsure by about that much, and those from the blank were mostly more negative than the measured ones.", "threshold_shift_of_all_cells_V": {"mean": 0.022, "standard_error": 0.058, "cells": 127, "mean_from_the_stack_with_no_layer": 0.29}, "r2SCAN": {"vacuum_step_hafnia_less_silica_eV": -2.026, "slab_gap_eV": 1.975, "highest_filled_state_shares": {"O": 0.93, "Si": 0.06, "Hf": 0.0, "Ga": 0.0, "Ta": 0.0}, "lowest_empty_state_shares": {"O": 0.37, "Si": 0.0, "Hf": 0.09, "Ga": 0.01, "Ta": 0.54}, "threshold_shift_V": 0.235, "largest_force_left_eV_per_angstrom": 0.57, "dopants": {"Ga": {"effective_coordination_number": 4.32, "oxygen_bond_angstrom": 1.901, "share_of_its_oxygens_on_Si": 0.41, "share_of_its_oxygens_on_Hf": 0.65}, "Ta": {"effective_coordination_number": 4.38, "oxygen_bond_angstrom": 1.894, "share_of_its_oxygens_on_Si": 0.07, "share_of_its_oxygens_on_Hf": 0.73}}, "Si_O_Si_bridges": 44, "oxygens_on_one_Si": 8, "O_O_bonds": 0}, "structure_from_the_learned_potentials": {"cell_angstrom": [10.5, 10.5, 29.0], "elements": "O O Si O Si O Si O O O O Si O Si O O Si O O O O O O Si O O O O Si O O O Si Si Si O O Si O O Si O Si O O Si Si O O Si O Si Si O Si Si O O O O O O O O O O O Si O O Si Si Hf O O Hf O Hf Hf O O O O O O Hf O Hf O O O O O Hf Hf O Hf Hf O O Hf Hf O O Hf Hf Hf O O Hf O Hf O O O O O O Hf Hf O O O Hf O Hf O O O O O O O O O O O O Hf O O O Hf Hf Ga O O Ga O Ta O O O O Ta O O Ta O O O O O Ga Ga O Ta O", "tags": "111000110001001010101111110011110111101001001100010100001011100110110101222222112212222211212222122111211211212111222212121211211121111121121121111111111111111111111111", "positions_angstrom": [[6.321, 2.053, 9.991], [3.437, 5.84, 9.959], [0.305, 6.342, 10.542], [10.055, 2.446, 8.909], [4.059, 4.326, 5.959], [10.076, 6.903, 7.751], [3.167, 6.383, 11.442], [7.712, 1.328, 12.547], [9.13, 8.247, 5.872], [6.52, 6.773, 7.714], [8.006, 0.011, 5.804], [4.488, 8.922, 10.488], [5.602, 4.932, 5.893], [1.937, 6.441, 5.651], [1.143, 7.449, 9.698], [5.473, 0.71, 6.542], [7.762, 4.889, 12.006], [7.048, 4.171, 7.946], [7.408, 6.506, 12.042], [9.766, 10.467, 7.657], [8.878, 0.503, 10.205], [5.528, 7.941, 9.774], [3.498, 9.564, 9.386], [2.868, 0.569, 9.248], [4.895, 3.96, 9.524], [9.8, 7.181, 11.464], [3.003, 5.303, 5.113], [2.064, 6.485, 7.277], [8.685, 0.244, 11.791], [9.274, 4.687, 12.63], [2.044, 3.695, 9.421], [3.426, 5.398, 12.78], [3.913, 1.186, 6.386], [8.284, 7.714, 11.345], [6.473, 3.622, 9.412], [5.35, 10.183, 11.097], [1.51, 5.988, 11.622], [9.46, 9.825, 6.167], [7.455, 4.371, 10.496], [7.665, 1.368, 7.999], [1.809, 9.397, 5.909], [8.06, 7.802, 9.741], [6.841, 5.403, 6.891], [6.835, 9.361, 7.918], [8.147, 9.194, 12.012], [0.471, 3.81, 8.728], [6.793, 7.977, 8.773], [0.389, 10.054, 5.384], [3.007, 0.001, 5.676], [5.178, 1.313, 10.905], [3.948, 2.685, 5.667], [3.436, 4.468, 9.032], [1.074, 7.456, 8.112], [0.328, 6.162, 5.346], [9.141, 1.09, 8.674], [9.542, 6.713, 6.224], [1.358, 0.558, 9.79], [3.537, 4.511, 7.44], [3.681, 1.495, 10.338], [6.854, 3.955, 12.974], [10.363, 4.983, 9.826], [3.166, 1.264, 7.831], [1.465, 8.93, 7.472], [1.357, 2.619, 12.262], [3.695, 7.907, 11.546], [2.218, 7.992, 5.147], [10.148, 0.383, 12.532], [6.582, 2.366, 13.132], [8.254, 5.712, 6.111], [0.499, 4.199, 7.23], [6.946, 0.243, 7.048], [9.832, 4.705, 14.193], [9.824, 8.83, 23.449], [2.821, 2.332, 21.88], [8.07, 4.736, 23.876], [8.073, 0.922, 22.361], [9.819, 2.334, 21.878], [4.572, 0.922, 22.364], [10.068, 7.491, 16.22], [8.068, 3.575, 19.907], [2.821, 7.58, 21.864], [1.072, 9.974, 23.881], [4.388, 9.085, 19.78], [8.076, 9.978, 23.882], [9.823, 5.053, 22.061], [6.323, 8.831, 23.453], [6.321, 10.307, 22.072], [1.074, 6.168, 22.344], [6.131, 7.3, 18.013], [5.81, 4.026, 18.675], [4.569, 9.978, 23.887], [2.191, 10.397, 12.736], [9.828, 7.58, 21.861], [2.823, 3.586, 23.462], [6.322, 3.589, 23.457], [8.07, 2.292, 23.833], [3.02, 0.101, 19.904], [9.821, 3.587, 23.46], [9.824, 10.307, 22.066], [4.673, 6.56, 20.261], [2.962, 7.353, 19.526], [4.104, 4.174, 17.579], [4.574, 2.29, 23.837], [2.816, 10.477, 15.446], [6.17, 8.054, 19.888], [1.072, 0.921, 22.36], [7.888, 4.917, 18.467], [1.003, 6.503, 19.95], [1.072, 7.532, 23.82], [9.531, 7.619, 19.688], [1.073, 4.73, 23.878], [2.524, 5.929, 14.962], [6.569, 1.56, 17.906], [8.075, 1.133, 20.259], [6.322, 5.054, 22.056], [8.075, 7.538, 23.815], [6.318, 2.333, 21.877], [2.824, 5.051, 22.064], [0.872, 4.993, 18.386], [8.073, 6.171, 22.342], [1.219, 6.173, 16.457], [4.574, 4.735, 23.878], [9.553, 6.207, 18.109], [2.822, 8.829, 23.452], [0.984, 0.893, 20.207], [6.466, 2.265, 19.788], [1.068, 2.287, 23.834], [3.35, 8.152, 17.434], [7.144, 5.246, 16.555], [0.668, 3.763, 19.842], [6.324, 7.584, 21.863], [4.042, 5.158, 15.925], [2.38, 0.483, 18.018], [0.257, 8.887, 15.048], [10.187, 1.23, 17.988], [2.049, 3.371, 17.345], [4.576, 7.537, 23.815], [2.912, 5.477, 18.558], [0.928, 10.471, 14.17], [2.822, 10.305, 22.068], [7.933, 6.3, 20.082], [4.652, 1.249, 20.193], [4.573, 6.17, 22.343], [9.791, 2.367, 19.698], [9.653, 2.249, 16.38], [8.384, 0.88, 15.93], [7.986, 8.852, 19.773], [1.347, 0.989, 11.526], [10.238, 8.677, 18.028], [6.573, 1.02, 16.165], [2.764, 7.836, 14.643], [1.043, 4.769, 14.048], [5.205, 1.996, 12.37], [5.244, 7.583, 15.184], [3.86, 8.834, 15.836], [6.26, 2.154, 14.706], [4.232, 2.271, 16.595], [2.472, 1.644, 16.581], [9.481, 3.636, 17.786], [5.478, 9.992, 16.102], [9.463, 6.104, 14.891], [0.849, 1.606, 15.481], [1.743, 9.032, 19.655], [0.527, 10.217, 18.634], [1.854, 4.252, 12.419], [8.11, 8.077, 16.116], [6.65, 7.01, 16.278], [9.371, 3.392, 14.963]]}, "structure_after_r2SCAN": {"cell_angstrom": [10.5, 10.5, 29.0], "elements": "O O Si O Si O Si O O O O Si O Si O O Si O O O O O O Si O O O O Si O O O Si Si Si O O Si O O Si O Si O O Si Si O O Si O Si Si O Si Si O O O O O O O O O O O Si O O Si Si Hf O O Hf O Hf Hf O O O O O O Hf O Hf O O O O O Hf Hf O Hf Hf O O Hf Hf O O Hf Hf Hf O O Hf O Hf O O O O O O Hf Hf O O O Hf O Hf O O O O O O O O O O O O Hf O O O Hf Hf Ga O O Ga O Ta O O O O Ta O O Ta O O O O O Ga Ga O Ta O", "tags": "111000110001001010101111110011110111101001001100010100001011100110110101222222112212222211212222122111211211212111222212121211211121111121121121111111111111111111111111", "positions_angstrom": [[6.262, 2.027, 9.935], [3.457, 6.008, 9.756], [0.316, 6.386, 10.546], [10.055, 2.446, 8.909], [4.059, 4.326, 5.959], [10.076, 6.903, 7.751], [3.226, 6.343, 11.312], [7.823, 1.278, 12.438], [9.13, 8.247, 5.872], [6.52, 6.773, 7.714], [8.006, 0.011, 5.804], [4.499, 8.91, 10.506], [5.602, 4.932, 5.893], [1.937, 6.441, 5.651], [1.095, 7.519, 9.692], [5.473, 0.71, 6.542], [7.808, 4.787, 11.941], [7.048, 4.171, 7.946], [7.451, 6.401, 12.04], [9.766, 10.467, 7.657], [8.924, 0.434, 10.173], [5.562, 7.949, 9.799], [3.525, 9.545, 9.385], [2.883, 0.541, 9.234], [4.895, 4.017, 9.558], [9.808, 7.173, 11.502], [3.003, 5.303, 5.113], [2.064, 6.485, 7.277], [8.735, 0.119, 11.748], [9.341, 4.49, 12.394], [2.109, 3.811, 9.704], [3.54, 5.059, 12.351], [3.913, 1.186, 6.386], [8.273, 7.641, 11.33], [6.445, 3.592, 9.383], [5.348, 10.169, 11.123], [1.575, 6.018, 11.537], [9.46, 9.825, 6.167], [7.448, 4.298, 10.453], [7.665, 1.368, 7.999], [1.809, 9.397, 5.909], [8.072, 7.729, 9.724], [6.841, 5.403, 6.891], [6.835, 9.361, 7.918], [8.073, 9.119, 11.978], [0.459, 3.816, 8.768], [6.793, 7.977, 8.773], [0.389, 10.054, 5.384], [3.007, 0.001, 5.676], [5.169, 1.29, 10.912], [3.948, 2.685, 5.667], [3.468, 4.547, 9.019], [1.074, 7.456, 8.112], [0.328, 6.162, 5.346], [9.141, 1.09, 8.674], [9.542, 6.713, 6.224], [1.346, 0.52, 9.66], [3.537, 4.511, 7.44], [3.669, 1.474, 10.348], [6.944, 3.89, 12.987], [10.372, 5.008, 9.834], [3.166, 1.264, 7.831], [1.465, 8.93, 7.472], [1.218, 2.464, 12.089], [3.761, 7.848, 11.55], [2.218, 7.992, 5.147], [10.222, 0.066, 12.457], [6.714, 2.284, 13.098], [8.254, 5.712, 6.111], [0.765, 4.161, 7.318], [6.946, 0.243, 7.048], [10.001, 4.312, 13.9], [10.233, 8.187, 23.062], [3.229, 1.69, 21.493], [8.478, 4.094, 23.488], [8.482, 0.279, 21.973], [10.227, 1.692, 21.49], [4.98, 0.279, 21.976], [10.439, 6.974, 15.951], [8.435, 2.931, 19.466], [3.229, 6.937, 21.476], [1.481, 9.331, 23.494], [4.865, 8.353, 19.355], [8.484, 9.336, 23.494], [10.231, 4.41, 21.674], [6.732, 8.188, 23.066], [6.73, 9.664, 21.684], [1.482, 5.525, 21.956], [6.854, 6.225, 17.622], [6.129, 3.293, 18.286], [4.978, 9.335, 23.499], [2.326, 10.152, 12.374], [10.236, 6.938, 21.474], [3.231, 2.943, 23.074], [6.73, 2.946, 23.07], [8.479, 1.65, 23.446], [3.497, -0.656, 19.517], [10.229, 2.944, 23.072], [10.232, 9.664, 21.678], [5.074, 5.833, 19.859], [3.372, 6.656, 19.134], [4.442, 3.516, 17.117], [4.982, 1.648, 23.45], [3.097, 9.8, 15.118], [6.633, 7.238, 19.435], [1.481, 0.278, 21.972], [8.156, 4.313, 18.08], [1.398, 5.842, 19.572], [1.481, 6.889, 23.432], [9.938, 6.962, 19.33], [1.481, 4.088, 23.49], [2.785, 5.328, 14.529], [6.929, 0.75, 17.577], [8.487, 0.498, 19.875], [6.731, 4.411, 21.668], [8.484, 6.895, 23.428], [6.726, 1.69, 21.489], [3.233, 4.408, 21.676], [1.225, 4.341, 17.994], [8.482, 5.528, 21.954], [1.51, 5.595, 16.074], [4.982, 4.092, 23.49], [9.894, 5.581, 17.767], [3.23, 8.186, 23.064], [1.382, 0.23, 19.84], [6.843, 1.603, 19.401], [1.476, 1.645, 23.447], [3.828, 7.524, 17.064], [7.534, 4.349, 16.138], [1.047, 3.132, 19.465], [6.733, 6.941, 21.476], [4.257, 4.394, 15.408], [2.781, -0.178, 17.688], [0.634, 8.191, 14.617], [10.608, 0.606, 17.591], [2.423, 2.716, 17.007], [4.984, 6.894, 23.428], [3.284, 4.859, 18.092], [1.213, 9.905, 13.896], [3.231, 9.662, 21.68], [8.336, 5.651, 19.784], [5.062, 0.56, 19.831], [4.981, 5.527, 21.955], [10.174, 1.74, 19.288], [10.016, 1.725, 15.959], [8.741, 0.381, 15.484], [8.37, 8.164, 19.342], [1.253, 0.826, 11.419], [10.677, 8.078, 17.704], [6.927, 0.467, 15.791], [3.252, 7.211, 14.26], [1.134, 4.537, 13.622], [5.295, 1.966, 12.378], [5.766, 6.876, 15.035], [4.328, 8.179, 15.454], [6.568, 1.935, 14.663], [4.565, 1.566, 16.263], [2.807, 0.966, 16.237], [9.89, 3.02, 17.393], [5.835, 9.476, 15.458], [9.386, 5.6, 14.754], [1.177, 1.057, 15.123], [2.175, 8.338, 19.288], [0.944, 9.621, 18.322], [1.893, 4.028, 11.72], [8.498, 7.635, 15.982], [7.345, 6.193, 15.761], [9.696, 2.914, 14.58]]}, "run_times": ["melt and quench of 2 cells with the learned potential PET-MAD, 64 runs (168 atoms): 1,980 to 5,431 s each on 4 vCPUs (AMD EPYC, Intel Xeon).", "r²SCAN relaxation, 128 runs (168 atoms): 87 to 1,129 s each on 16 vCPUs (AMD EPYC, Intel Xeon).", "HSE06 single point, 4 runs (168 atoms): 411 to 964 s each on 16 vCPUs (AMD EPYC, Intel Xeon)."]}